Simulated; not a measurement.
{"formula": "RbCeSe4", "space_group": "P4/nbm", "property": "orbital make-up of the electronic states", "method": {"name": "r²SCAN+rVV10, with Löwdin's projections of the states", "program": "our DFT code", "known_error": "In our tests on 61 crystals, our DFT code and VASP agreed within 0.05 eV on a centre and 1 point on a share nine times in ten, but another choice of orbitals often changes a share by 10 to 60% of itself, and typically moves a centre by 0.1 eV, or by 0.3 for an early metal's d and 0.7 for a metal's p."}, "notes": ["Our DFT code projects the states on free atoms' orbitals, made orthogonal by Löwdin's method, and our own script averages over energy, so counts and shares are approximate.", "A shell's centre is the mean energy of the middle 80% of its filled states, over all its element's atoms, and its marks are the means around their 10% and 90% points. Its count includes its share of the bonds, so a formally empty shell has one too.", "Energies are from the valence-band top, and states are counted down to −12 eV, or −17 for Rb 4p, Ce 5d and Se 4p. A shell may have gaps between its marks, so its centre is a mean and needn't be a level. Weight in a distant band can pull a mark far out, and the centre too.", "The shares of the highest filled and the lowest empty state are means over any states that are degenerate with them. Those within 0.3 eV can differ, since a flatter band nearby can outweigh that state.", "The rest of the states lies in shells that aren't named, such as most elements' outer s, or in no orbital, as between the atoms. Most metals' empty p shells aren't projected on, so their neighbours' counts and shares take in part of that weight.", "The d shell of Ce is wide enough to take in part of the neighbours' states, so its weight in the filled states can be too high.", "These states are calculated without spin–orbit coupling, which would split Ce 4f, Rb 4p and Se 4p.", "The remaining notes are on the crystal's structure and ground state.", "r²SCAN leaves the 4f electron of trivalent Ce at the Fermi level, which can make an insulator a metal. A partly filled 4f shell has several states in r²SCAN, and a calculation can end in one that is up to 0.1 eV per atom above the lowest.", "Beside the open 4f shell of trivalent Ce, Eu or Yb, the gap in r²SCAN+rVV10 usually opens at the 4f levels, and was 4 to 8 times too narrow in our tests on five oxides.", "r²SCAN+rVV10 can choose the wrong magnetic order, or give one to a crystal that really has none."], "caution": "The crystal's structure or ground state is in some doubt; see the notes after the results.", "structure": {"origin_choice": 2, "cell": {"a": 6.397, "c": 8.573}, "sites": [["Rb", "2a", 0.25, 0.25, 0], ["Ce", "2b", 0.25, 0.25, 0.5], ["Se", "8m", 0.1174, 0.8826, 0.2924]], "relaxed_in": "r²SCAN+rVV10", "starting_structure": "a calculated one from the Alexandria database"}, "values": {"filled_shells": {"Rb 4p": {"electrons_per_atom": 6.0, "centre_eV": -11.56, "lower_mark_eV": -11.9, "upper_mark_eV": -11.4}, "Ce 5d": {"electrons_per_atom": 1.9, "centre_eV": null, "lower_mark_eV": null, "upper_mark_eV": -1.5}, "Ce 4f": {"electrons_per_atom": 1.2, "centre_eV": -0.34, "lower_mark_eV": -2.1, "upper_mark_eV": -0.1}, "Se 4p": {"electrons_per_atom": 4.4, "centre_eV": -3.17, "lower_mark_eV": -5.6, "upper_mark_eV": -1.4}}, "shares_within_0.3_eV_of_the_valence_band_top_percent": {"Ce 4f": 91, "Se 4p": 6, "Ce 5d": 2, "the rest": 1}, "shares_within_0.3_eV_of_the_conduction_band_bottom_percent": {"Ce 4f": 68, "Se 4p": 20, "Ce 5d": 7, "the rest": 5}, "shares_of_the_highest_filled_state_percent": {"Ce 4f": 87, "Se 4p": 9, "Ce 5d": 5}, "shares_of_the_lowest_empty_state_percent": {"Se 4p": 43, "Ce 5d": 23, "Ce 4f": 18, "the rest": 15}, "other_spins_edge_below_the_valence_band_top_eV": 0.51, "other_spins_edge_above_the_conduction_band_bottom_eV": 0.12, "top_and_bottom_have_opposite_spins": false}, "ground_state": {"method": "r²SCAN+rVV10", "program": "our DFT code", "energy_above_hull_meV_per_atom": 23, "magnetic_order": "ferromagnetic", "kind_of_order_is_decided_in_this_method": false}, "notes_on_the_results": {"notes": ["Part of Ce 5d lies far down, among the s bands, which pull its lower mark down to −12.2 eV, and can pull its centre too, which comes out at −3.83 eV, so neither is given as a value.", "The highest energy at which Rb 4p holds most of the states is −11.30 eV, and the next band begins 5.65 eV above that.", "The remaining notes are on the crystal's structure and ground state.", "The magnetic order is undecided, since the lowest states are too close to rank with confidence."]}, "run_times": {"this_property": ["Our DFT code, r²SCAN+rVV10 single point with density of states (12 atoms, 100 k-points, 567-point k-mesh for the density of states, spin-polarised): 72 s on 16 vCPUs (Intel Xeon)."]}}